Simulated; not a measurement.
{"formula": "La2MgPt3Al4", "space_group": "P-4m2", "property": "optical response and colour of a metal", "method": {"name": "r²SCAN", "program": "dft", "known_error": "In our tests on 21 metals, its reflectance near 633 nm missed the measured one by 4 percentage points in the median, but by 19 to 28 in copper, TiN and AuAl₂, and in an earlier test by 38 in VN."}, "notes": ["The spectrum is that of independent particles, without local fields or spin–orbit coupling. The free electrons' damping isn't calculated, but taken as 0.1 eV. The transitions between bands are smeared by 0.1 eV, and their lifetimes, which would smooth peaks and dips, are left out.", "A reflectance is a flat surface's at normal incidence, and the colour is that of its mirror reflection in daylight. They and ε are means over polarisations. The film is free-standing and has that mean ε, and the sunlight is AM1.5G. The sphere is far smaller than the wavelength, and a value for a range is a mean over photon energy.", "r²SCAN misplaces the f levels of La, so the transitions from or to them are unreliable.", "The lowest plasmon is taken as the first energy at which ε₁ rises through zero with an ε₂ under 2, or under 5 if that zero is sharp. The strongest peak of energy loss can lie far higher. Over 8 eV ε₁ often grazes zero, so the plasmon can be many eV wide, and another zero could have counted. Its energy hasn't been tested against measurement."], "structure": {"cell": {"a": 4.318, "c": 10.861}, "sites": [["La", "2g", 0, 0.5, 0.2601], ["Mg", "1a", 0, 0, 0], ["Pt", "1b", 0.5, 0.5, 0], ["Pt", "2g", 0, 0.5, 0.6258], ["Al", "1c", 0.5, 0.5, 0.5], ["Al", "1d", 0, 0, 0.5], ["Al", "2g", 0, 0.5, 0.8563]], "relaxed_in": "r²SCAN", "starting_structure": "a calculated one from the Alexandria database"}, "values": {"unscreened_plasma_energy_of_free_electrons_eV": 4.0, "least_unscreened_plasma_energy_over_polarisations_eV": 2.26, "polarisation_of_plasmon_and_onset": "across c", "lowest_plasmon_eV": 14.04, "interband_onset_eV": null, "reflectance_percent": {"450 nm": 50, "550 nm": 52, "633 nm": 56, "650 nm": 57}, "permittivity_at_633_nm": {"ε1": -5.2, "ε2": 13}, "interband_ε2": {"0.5 eV": 89, "0.75 eV": 48, "1 eV": 30, "1.25 eV": 22, "1.5 eV": 22, "2 eV": 13, "3 eV": 7.1, "5 eV": 8.8}, "plasmonic_quality_−ε1/ε2_at_633_nm": 0.39, "colour_CIELAB": {"L*": 78, "a*": 2, "b*": 3, "C*": 3}, "sunlight_absorbed_by_an_opaque_piece_percent": 38, "daylight_through_a_10_nm_film_percent": 33, "width_of_hyperbolic_range_eV": 0.0, "absorption_of_a_small_sphere_in_water_um2_per_um3": {"400 to 700 nm": 25, "700 to 1350 nm": 5.9}, "mean_interband_ε2_from_800_to_2500_nm": 37}, "ground_state": {"method": "r²SCAN", "program": "dft", "energy_above_hull_meV_per_atom": 54, "magnetic_order": "none"}, "notes_on_the_results": {"notes": ["The free electrons' plasma energy is 4.00 eV (4.6 across c and 2.3 along c). The plasmon is given for light polarised across c, where the crystal conducts best. That polarisation's ε₁ first rises through zero at 3.19 eV, but with an ε₂ of 6.6 that is too damped to count as a plasmon. The lowest zero that is sharp, or has little loss, is the plasmon at 14.04 eV.", "Up to 8 eV, the mean ε₂ of the transitions between bands has a local peak of 8.9 at 4.9 eV. For light polarised across c, the ε₂ of the transitions between bands is already over 1 at 0.3 eV, the lowest energy that is looked at, so no onset is given. A clear window, in which it stays under 1 just above the plasmon, is looked for only where the plasmon lies under 5 eV.", "At 633 nm, depending on the polarisation, it reflects 53% across c and 62% along c, a contrast of 10 points by the unrounded values.", "Between 0.5 and 5 eV, a small sphere of it in water absorbs with its most prominent peak at 3.04 eV, where its cross-section for each volume is 44 μm² per μm³ and ε is −2.0 + 6.7i for the polarisation that absorbs most. By 5 eV that cross-section has risen further, to 55. The sphere's plasmon needs ε₁ near −3.5 and a small ε₂.", "From 4.54 eV to 4.98 eV, ε₁ is negative for one polarisation and positive for another, and that is the widest of several such stretches. But to count as hyperbolic it has to be larger in size than ε₂ in both, and no such range is 0.05 eV wide. Within that stretch it comes nearest at 4.85 eV, where ε is 1.4 + 8.8i across c and −1.4 + 8.6i along c."]}, "run_times": {"this_property": ["r²SCAN single point with independent-particle optics (10 atoms, 294 k-points, 147-point k-mesh for the optics, 151 bands, k·p interpolation between the k-points): 75 s on 4 vCPUs (AMD EPYC)."]}}